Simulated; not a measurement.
{"subject": "a clean grain boundary", "material": "Au (fcc)", "boundary": "Σ59 (7-13)[11-2] symmetric tilt boundary", "method": "Plane-wave PAW DFT in our DFT code, at 0 K, without vibrations or spin–orbit coupling. The cell is a periodic bicrystal of 94 atoms, with two equivalent boundaries about 13 Å apart. r²SCAN relaxed its atoms (to 0.01 eV/Å, from a shaken start in place of the program's test for saddles) and its third vector, with the other two held at r²SCAN's bulk lattice. The boundary's energy is the bicrystal's excess over the perfect crystal, on the same k-points in the plane. The work of separation is the energy to part one boundary into two faces in the same repeat, so it has no plastic work and no larger reconstruction. The faces are as the cut leaves them, and may keep part of the boundary. r²SCAN relaxed the faces on a coarser mesh, and their energy is on the bicrystal's. The values in PBEsol and RPBE are single points on r²SCAN's structures, scaled evenly to each method's own bulk volume. The bicrystal's mesh has 54 k-points, a Gaussian smearing of 0.15 eV is extrapolated to none, and the smooth cutoff's middle is 450 eV in r²SCAN, 450 eV in PBEsol and 450 eV in RPBE. The search for lower electronic states was on for these energies.", "search": "Potentials only proposed the structures. 1,812 trials, many with annealing, varied the grains' slide and the boundary's number of atoms, in repeats of up to 2 coincidence cells. Most ran on the learned potential NEP89, and the learned potential PET-MAD ranked the best. The first two searches, which were independent, ended on the same energy. r²SCAN relaxed 6 candidates, and this is the lowest that ended soundly, or the simplest within 0.003 J/m² plus 0.7% of it. The cut is the weakest that the potential found among 75 flat and wavy ones, with the two weakest compared in r²SCAN.", "lab_check": "This sort missed its lab check, of clean boundaries in metals. The median of three of our higher-energy boundaries stood for a polycrystal. The energies were measured hot, and ours are at 0 K. Works of separation are unchecked.", "our_tests": "These are of samples from all our crystals. Of 62 boundaries searched again, about three times as long and from other seeds, 4 fell by 3 to 5% in energy and no other by over 1%. In 30, grains 1.7 times as thick changed the energy by 1.3% on average (at most 6.5%), and the excess volume by 0.03 Å (10% of its mean). Relaxing 13 again, with no symmetry and the program's own tolerances and test for saddles, left 12 within 0.5%, while one grain of the other transformed. On six, VASP's r²SCAN was within 3% of our DFT code's in the work of separation, and in the energy within 4%, or 0.003 J/m² for a twin of 0.02.", "doubts": ["Some of these results are doubtful; see the notes after them."], "geometry": {"relation": "The upper grain is the lower one turned by 180° about the boundary's normal.", "disorientation_deg": 46.0, "lower_grain's_directions": {"x": "[11-2]", "y": "[-1 17 8]"}, "r²SCAN_lattice_constants_A": [4.124, 4.124, 4.124], "in_series": ["symmetric tilt about [11-2], at 85.1° (the tilt angle, which is 0° on (1-10))"]}, "boundary_energy_J_m2": {"r²SCAN": 0.437, "PBEsol": 0.593, "RPBE": 0.362}, "work_of_separation_J_m2": {"r²SCAN": 1.74, "PBEsol": 1.96, "RPBE": 0.99}, "agreement": "The methods agree on the sign of the boundary's energy, and span 53% of r²SCAN's value. The methods agree on the sign of the work of separation, and span 56% of r²SCAN's value.", "r²SCAN_plain_faces": {"about": "r²SCAN relaxed the perfect crystal's slab, 14 Å thick or more and in its smallest repeat, at the flat cut on this plane that the potential found weakest. Where the grains' planes differ, it's the mean of their two slabs. The work to those faces is the work of that cleaving less the boundary's energy.", "work_of_cleaving_the_perfect_crystal_J_m2": 2.19, "work_of_separation_to_those_faces_J_m2": 1.76}, "r²SCAN_form": {"about": "A bond joins atoms within 3.52 Å. An atom is disturbed if its nearest shells, of twelve or more atoms, lie, as a root mean square, over a tenth of the shortest bond from their places in either grain. A hole's radius is the distance from its middle to the nearest nucleus. Counts are for one boundary.", "excess_volume_A3_per_A2": 0.35, "repeat_in_coincidence_cells": 2, "repeat's_area_A2": 65.3, "the_boundary's_plane_is": "no mirror or glide plane", "disturbed_atoms_per_nm2": 36.7, "net_bonds_missing_per_nm2": 19.9, "bonds_cut_in_separation_per_nm2": 41.3, "shortest_distances_A": {"bicrystal": {"Au–Au": 2.69}, "bulk": {"Au–Au": 2.92}}, "roomiest_hole's_radius_A": {"bicrystal": 2.27, "bulk": 2.06}}, "r²SCAN_sites": {"about": "The 12 most disturbed of the boundary's unlike sites, and then the bulk's.", "columns": ["element", "height_over_the_boundary_A", "in_each_repeat", "bonds", "shortest_bond_A", "mean_bond_A", "voronoi_volume_A3", "bader_charge_e"], "rows": [["Au", 0.72, 1, 10, 2.75, 2.92, 18.9, -0.01], ["Au", -0.4, 1, 10, 2.75, 2.93, 19.2, -0.01], ["Au", 0.12, 1, 10, 2.74, 2.96, 19.2, -0.01], ["Au", -1.18, 1, 11, 2.75, 2.98, 19.4, 0.0], ["Au", 0.76, 1, 11, 2.74, 2.97, 19.0, 0.0], ["Au", 2.41, 1, 10, 2.76, 2.9, 19.0, -0.01], ["Au", -0.92, 1, 11, 2.74, 2.9, 17.6, -0.03], ["Au", 0.35, 1, 11, 2.75, 2.91, 18.2, -0.02], ["Au", 2.14, 1, 11, 2.77, 2.89, 17.9, -0.01], ["Au", 0.98, 1, 12, 2.8, 2.95, 18.1, 0.01], ["Au", 0.08, 1, 10, 2.69, 2.86, 18.0, -0.01], ["Au", -1.85, 1, 11, 2.81, 2.96, 19.1, 0.01], ["Au", "bulk", null, 12, 2.92, 2.92, 17.5, 0.0]]}, "r²SCAN_other_forms": [{"repeat_in_coincidence_cells": 2, "boundary_energy_J_m2": 0.444, "excess_volume_A3_per_A2": 0.35}, {"repeat_in_coincidence_cells": 2, "boundary_energy_J_m2": 0.447, "excess_volume_A3_per_A2": 0.35}], "r²SCAN_structure": {"about": "The relaxed bicrystal, in Cartesian Å. One boundary lies at z = 12.97, and the other at about 0.", "cell": [[5.051, 0.0, 0.0], [1.684, 12.934, 0.0], [0.0, 0.0, 25.941]], "atoms": ["Au 2.21 4.85 0.08", "Au 3.52 12.28 0.12", "Au 1.34 7.60 0.35", "Au 3.91 1.09 0.72", "Au 5.39 10.39 0.76", "Au 4.68 3.91 0.98", "Au 3.85 6.73 1.40", "Au 2.91 9.50 1.85", "Au 2.16 2.93 2.14", "Au 1.99 12.26 2.41", "Au 1.27 5.75 2.60", "Au 5.45 8.53 2.97", "Au 4.67 2.05 3.19", "Au 4.55 11.28 3.39", "Au 3.79 4.79 3.67", "Au 2.95 7.53 4.07", "Au 2.11 0.98 4.11", "Au 2.09 10.24 4.55", "Au 1.28 3.79 4.76", "Au 4.62 0.00 5.13", "Au 5.48 6.54 5.20", "Au 4.64 9.26 5.65", "Au 3.78 2.80 5.81", "Au 3.78 11.96 6.18", "Au 2.94 5.56 6.34", "Au 2.15 8.27 6.77", "Au 1.26 1.79 6.82", "Au 6.34 10.96 7.26", "Au 5.45 4.56 7.43", "Au 3.79 0.75 7.79", "Au 4.69 7.28 7.85", "Au 3.85 10.03 8.34", "Au 2.91 3.60 8.48", "Au 2.95 12.69 8.88", "Au 2.08 6.30 9.05", "Au 0.36 2.54 9.47", "Au 1.37 9.04 9.51", "Au 5.53 11.74 9.97", "Au 4.54 5.37 10.23", "Au 2.88 1.47 10.40", "Au 3.98 8.12 10.42", "Au 2.99 10.71 11.12", "Au 1.92 4.30 11.18", "Au 0.52 0.58 11.60", "Au 1.81 7.15 11.79", "Au 4.28 3.16 12.05", "Au 5.41 10.83 12.57", "Au 4.53 8.08 13.05", "Au 3.21 0.65 13.09", "Au 5.40 5.33 13.32", "Au 2.83 11.84 13.69", "Au 1.34 2.55 13.73", "Au 2.05 9.03 13.95", "Au 2.88 6.20 14.37", "Au 3.82 3.43 14.82", "Au 4.58 10.01 15.11", "Au 4.74 0.67 15.38", "Au 5.47 7.18 15.57", "Au 1.29 4.41 15.94", "Au 2.06 10.88 16.16", "Au 2.18 1.65 16.36", "Au 2.94 8.14 16.64", "Au 3.78 5.41 17.04", "Au 4.62 11.96 17.08", "Au 4.65 2.69 17.52", "Au 5.46 9.14 17.73", "Au 2.12 12.93 18.10", "Au 1.25 6.39 18.17", "Au 2.09 3.67 18.62", "Au 2.96 10.13 18.78", "Au 2.95 0.97 19.15", "Au 3.80 7.37 19.31", "Au 4.59 4.66 19.74", "Au 5.48 11.14 19.79", "Au 0.39 1.97 20.23", "Au 1.28 8.37 20.40", "Au 2.94 12.18 20.76", "Au 2.04 5.66 20.82", "Au 2.88 2.90 21.31", "Au 3.82 9.34 21.45", "Au 3.79 0.24 21.86", "Au 4.66 6.63 22.02", "Au 6.38 10.39 22.44", "Au 5.37 3.89 22.48", "Au 1.21 1.20 22.94", "Au 2.20 7.57 23.20", "Au 3.85 11.46 23.37", "Au 2.75 4.81 23.39", "Au 3.75 2.23 24.09", "Au 4.81 8.64 24.15", "Au 6.21 12.35 24.57", "Au 4.93 5.78 24.76", "Au 2.46 9.77 25.02", "Au 1.33 2.10 25.54"]}, "notes_on_the_results": {"doubts": ["Few or none of the search's random starts led straight to this form, so a lower one may well exist."]}, "run_times": ["search for the boundary's low forms, on the learned potential NEP89 (in LAMMPS) and the learned potential PET-MAD, 2 runs: 343 to 357 s each on 16 vCPUs (AMD EPYC).", "r²SCAN relaxation of the bulk, in our DFT code (1 atoms): 11 s on 16 vCPUs (AMD EPYC).", "r²SCAN relaxation of one form of the boundary, with single points of it and of the perfect crystal, in our DFT code, 6 runs (46 to 96 atoms): 267 to 1,273 s each on 16 vCPUs (AMD EPYC, AMD EPYC 9755, Intel Xeon).", "r²SCAN single points of the bicrystal and the perfect crystal, in our DFT code, 3 runs (94 to 96 atoms): 2,281 to 2,357 s each on 16 vCPUs (AMD EPYC 9755, Intel Xeon, Intel Xeon 6975P-C).", "search for the weakest cut, on the learned potential PET-MAD (94 atoms): 199 s on 16 vCPUs (AMD EPYC).", "r²SCAN relaxation and single point of the cleaved cell, in our DFT code, 2 runs (94 atoms): 1,020 to 1,548 s each on 32 vCPUs (Intel Xeon).", "PBEsol relaxation of the bulk, in our DFT code (1 atoms): 11 s on 16 vCPUs (AMD EPYC).", "PBEsol single points of the bicrystal and the perfect crystal, in our DFT code (94 atoms): 745 s on 16 vCPUs (Intel Xeon).", "PBEsol single point of the cleaved cell, in our DFT code (94 atoms): 22 s on one H100.", "RPBE relaxation of the bulk, in our DFT code (1 atoms): 11 s on 16 vCPUs (AMD EPYC).", "RPBE single points of the bicrystal and the perfect crystal, in our DFT code (94 atoms): 617 s on 16 vCPUs (Intel Xeon 6975P-C).", "RPBE single point of the cleaved cell, in our DFT code (94 atoms): 22 s on one H100.", "search for the perfect crystal's weakest flat cut, on the learned potential PET-MAD (27 atoms): 24 s on 8 vCPUs (AMD EPYC).", "r²SCAN relaxation and single point of the cleaved cell, in our DFT code (27 atoms): 109 s on 16 vCPUs (AMD EPYC)."]}